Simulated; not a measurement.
{"formula": "FePt2Cu", "space_group": "P4/mmm", "property": "surface energy and work function", "of": {"face": "(0 0 1)", "termination": "half a plane of FeCu, with 2 Pt at 1.77 Å beneath it as cut"}, "method": {"name": "r²SCAN on a slab", "program": "dft", "known_error": "In our r²SCAN tests on four faces of Fe and Ni, work functions were 0.25 to 1.0 eV too low, and Fe's mean surface energy matched measurement; other magnets' are untested."}, "notes": ["Those differ slightly, which adds to the error of any difference between the runs, and can by itself fail a check.", "The slab was started in the crystal's magnetic order, and no other was tried at the face.", "The surface stress is rough: in our test on one face of a metal, it went from 0.8 to 1.9 N/m with the mesh and the thickness.", "The moments are sizes, for each element's outermost atoms, however deep those lie. Each is within a sphere whose radius is about 0.4 of its atom's shortest bond, so a change in that bond at the face changes the value by that alone.", "The cut leaves half of one plane on each side, and a face that ends in a whole plane can have very different values.", "The cut breaks 25.8 Fe–Pt (2.64 Å), 25.8 Pt–Cu (2.64 Å) and 12.9 Fe–Cu (2.78 Å) bonds per nm², for the two new faces together.", "The slab is bare and stoichiometric. A learned potential (PET-OMat) chose its cut and starting positions, from which r²SCAN relaxed it. A reconstruction may have been missed, and no other thickness was tried.", "The values leave out spin–orbit coupling.", "The remaining notes are on the crystal's structure and ground state.", "r²SCAN puts the magnetic metals Cr, Fe and Co too low in energy beside many of their compounds, so one that has been made can seem unstable, most of all where that element is among its competing phases.", "r²SCAN can give a metal moments that are too large, or that the real one lacks, and can choose the wrong order."], "caution": "The crystal's structure or ground state is in some doubt; see the notes after the results.", "values": {"surface_energy_J_per_m2": 2.24, "work_function_eV": 4.09, "tensile_surface_stress_averaged_over_directions_N_per_m": 1.0, "outer_atoms_move_out_from_slab_middle_A": {"Fe": -0.3, "Cu": -0.24}, "moment_within_spheres_of_topmost_atoms_μB": {"Fe": 3.5}, "their_moment_within_spheres_in_the_crystal_μB": {"Fe": 3.5}}, "structure": {"cell": {"a": 3.936, "c": 3.533}, "sites": [["Fe", "1a", 0, 0, 0], ["Pt", "2e", 0, 0.5, 0.5], ["Cu", "1c", 0.5, 0.5, 0]], "relaxed_in": "r²SCAN", "starting_structure": "a calculated one from the Materials Project", "slab": {"atoms": 24, "thickness_A": 10.6, "surface_cell": {"a": 5.57, "b": 5.57, "gamma": 90.0}}}, "ground_state": {"method": "r²SCAN", "program": "dft", "energy_above_hull_meV_per_atom": 21, "magnetic_order": "antiferromagnetic"}, "notes_on_the_results": {"notes": ["Another cut of this face gives 2.38 J/m², as the mean of its two sides.", "The remaining notes are on the crystal's structure and ground state.", "The crystal lies 21 meV per atom above another structure of this formula, one from OQMD in space group I4/mmm."]}, "run_times": {"this_property": ["The learned potential PET-OMat, first guess at the structure, which DFT may not use (8 atoms): 10 s on 4 vCPUs (AMD EPYC).", "The learned potential PET-OMat, screening and relaxations of candidate slabs, 3 runs (at most 96 atoms): from 19 s (1 face) to 1.8 min (13 faces) on 16 vCPUs, summing to 2.5 min.", "r²SCAN relaxation in a fixed cell, 3 runs (spin-polarised, cell with vacuum, 4 steps): from 59 s (24 atoms, 49 k-points) to 77 s (40 atoms, 35 k-points) on 16 vCPUs (AMD EPYC), summing to 3.3 min.", "r²SCAN single point, 6 runs (spin-polarised): from 20 s (8 atoms, 1,900 k-points) to 5.3 min (40 atoms, 70 k-points, cell with vacuum) on 16 vCPUs (AMD EPYC), summing to 10 min.", "r²SCAN relaxation in a fixed cell, with its SCF unconverged (24 atoms, 49 k-points, spin-polarised, cell with vacuum): 9.6 min on 16 vCPUs (AMD EPYC).", "r²SCAN relaxation in a fixed cell (24 atoms, 49 k-points, spin-polarised, cell with vacuum, 3 steps): 21 min on 16 vCPUs (AMD EPYC).", "r²SCAN single point (24 atoms, 100 k-points, spin-polarised, cell with vacuum): 5.4 min on 16 vCPUs (AMD EPYC).", "Together these used 14 vCPU-hours.", "These runs were for 4 cuts of its faces together."]}}